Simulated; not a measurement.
{"formula": "Sr2AcAlO5", "space_group": "I4/mcm", "property": "relaxed structure and formation energy", "method": {"name": "r²SCAN", "program": "dft", "known_error": "On oxides and halides in our tests, it missed measured formation enthalpies by 0.07 eV per atom and volumes by 1% on average."}, "notes": ["A learned potential took the relaxation's first steps, and DFT finished it. No distortion of lower symmetry was looked for, except any that an order of spins or orbitals brings, so the crystal may be unstable against one.", "The values with spin–orbit coupling rest on a further run, with no atom moved. All the others leave it out.", "The hull is built from a list of measured and predicted phases of these elements, in the same method. Most of those were relaxed by a learned potential and then loosely by DFT, which in a few left the potential's cell as it was.", "A label such as O1 counts that element's sites, in the structure's order.", "The formation energy is relative to fcc Sr (ferromagnetic in r²SCAN, unlike the real metal; the moments lower that metal by about 8 meV per Sr atom), fcc Al, fcc Ac and O₂ molecules.", "Our list of phases has no other structure of this formula, so none was compared.", "Actinium has no stable isotope, so this crystal is radioactive.", "The gap in r²SCAN is typically 20 to 30% too narrow, by our tests."], "values": {"formation_energy_eV_per_atom": -3.315, "energy_above_hull_meV_per_atom": 6, "cohesive_energy_eV_per_atom": 6.08, "band_gap_eV": 4.78, "gap_is_direct": true, "least_direct_gap_eV": 4.78, "density_g_per_cm3": 6.52, "volume_Å3_per_atom": 14.41, "magnetic_order": "none", "formation_energy_with_spin_orbit_eV_per_atom": -3.312, "band_gap_with_spin_orbit_eV": 4.8, "least_direct_gap_with_spin_orbit_eV": 4.8, "dimensions_of_bonding": 3, "is_polar": false, "nearest_neighbours_Å": {"Al–O": 1.75, "Sr–O": 2.47, "Ac–O": 2.8}, "neighbours": {"Sr": "8 O (2 at 2.47, 2 at 2.52 and 4 at 2.78 Å)", "Al": "4 O at 1.75 Å [AlO₄ tetrahedron, angles 105 to 112°]", "Ac": "10 O (2 at 2.80 and 8 at 2.82 Å)", "O1": "4 Sr at 2.52 Å and 2 Ac at 2.80 Å", "O2": "1 Al at 1.75 Å, 3 Sr (1 at 2.47 and 2 at 2.78 Å) and 2 Ac at 2.82 Å"}, "shortest_distances_of_other_pairs_Å": {"Sr–Al": 3.26, "Sr–Sr": 3.34, "Al–Ac": 3.4, "Sr–Ac": 3.77}, "lowest_mixture_of_other_formulas": [{"formula": "AcAlO3", "space_group": "Pm-3m", "share_of_atoms": 0.556, "formation_energy_eV_per_atom": -3.597, "structure_is_from": "the Materials Project"}, {"formula": "SrO", "space_group": "Fm-3m", "share_of_atoms": 0.444, "formation_energy_eV_per_atom": -2.976, "structure_is_from": "the Materials Project"}], "energy_above_that_mixture_meV_per_atom": 6}, "structure": {"cell": {"a": 6.804, "c": 11.208}, "sites": [["Sr", "8h", 0.1733, 0.6733, 0], ["Al", "4b", 0, 0.5, 0.25], ["Ac", "4a", 0, 0, 0.25], ["O", "4c", 0, 0, 0], ["O", "16l", 0.1442, 0.6442, 0.3454]], "relaxed_in": "r²SCAN", "before_relaxation": {"source": "a calculated one from the Alexandria database", "space_group": "I4/mcm", "cell": {"a": 6.854, "c": 11.316}, "sites": [["Sr", "8h", 0.1749, 0.6749, 0], ["Al", "4b", 0, 0.5, 0.25], ["Ac", "4a", 0, 0, 0.25], ["O", "4c", 0, 0, 0], ["O", "16l", 0.1447, 0.6447, 0.3452]]}}, "notes_on_the_results": {"notes": ["Through its 8 O, Sr shares faces with 5 Sr and 4 Ac, edges with 2 Al, and corners with 2 Sr, 2 Al and 4 Ac. Through its 4 O, Al shares edges with 4 Sr and 4 Ac, and corners with 4 Sr. Through its 10 O, Ac shares faces with 8 Sr, edges with 4 Al and 4 Ac, and corners with 8 Sr and 2 Ac.", "No moments survive from a start with parallel spins.", "The band gap is direct, at the zone-boundary point k = (0.5, 0.5, 0). Here k is in the reciprocal axes of the conventional cell."]}, "run_times": {"relaxation_and_ground_state": ["The learned potential PET-MAD, first guess at the structure, which DFT may not use (18 atoms): 15 s on 4 vCPUs (AMD EPYC).", "r²SCAN single point, 3 runs (18 atoms): from 11 s (3×3×3 k-mesh) to 55 s (32 k-points, spin-polarised) on 4 vCPUs (Intel Xeon), summing to 85 s.", "r²SCAN relaxation (18 atoms, 32 k-points, 5 steps): 35 s on 4 vCPUs (AMD EPYC).", "r²SCAN single point with band energies, 2 runs (18 atoms, 32 k-points): 22 s (bands at 28 k-points) and 36 s (bands at 42 k-points) on 4 vCPUs (Intel Xeon).", "r²SCAN+SOC single point with band energies (18 atoms, 3×3×3 k-mesh, bands at 7 k-points): 32 s on 16 vCPUs (Intel Xeon).", "Together these used 21 vCPU-minutes."]}}